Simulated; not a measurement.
{"formula": "LaY2Ni6", "space_group": "P6/mmm", "property": "magnetic moments under pressure", "method": {"name": "r²SCAN, from cells of slightly less and more volume with the shape and atoms relaxed, at 0 K", "program": "dft", "known_error": "In our tests of r²SCAN on three strongly magnetic metals, the net moment's fall with pressure was within 12% of the measured one in two of them, but three times too small in YFe₂, and in 29 crystals whose d ln m/d ln V was 1 or more, another meta-GGA found no magnetic order in half, and typically differed by a factor of two in the rest."}, "caution": "The crystal's structure or ground state is in some doubt; see the notes after the results.", "structure": {"cell": {"a": 6.889, "c": 3.884}, "sites": [["La", "1a", 0, 0, 0], ["Y", "2c", "1/3", "2/3", 0], ["Ni", "6k", 0.3359, 0, 0.5]], "relaxed_in": "r²SCAN", "starting_structure": "a calculated one from the Alexandria database"}, "values": {"log_moment_slope_with_log_volume": 1.0, "hydrostatic_bulk_modulus_GPa": 101}, "ground_state": {"method": "r²SCAN", "program": "dft", "energy_above_hull_meV_per_atom": 35, "magnetic_order": "antiferromagnetic"}, "notes_on_the_results": {"notes": ["With 2% less and more volume (steps of 0.02 in ln V), and the shape and atoms relaxed, in the same magnetic order, the pressure changes by +2.10 and −1.95 GPa, which is a bulk modulus of 101 GPa. Each 1% of volume changes a by 0.23% and c by 0.54%.", "The integral of the spin density's size, which is 0.34 μB per atom, changes by −2.03% when squeezed and by +1.95% when stretched, so d ln m/d ln V is 1.00.", "The remaining notes are on the crystal's structure and ground state.", "DFT often gives a metal weak moments that the real one lacks, so this one's may not be real."]}, "run_times": {"this_property": ["r²SCAN relaxation in a fixed cell, 7 runs (18 atoms, 7×7×7 k-mesh, spin-polarised): from 29 s to 53 s (both of those: 1 step) on 16 vCPUs (AMD EPYC), summing to 4.5 min."]}}